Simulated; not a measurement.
{"formula": "MgRhIr2B", "space_group": "P4/mmm", "property": "relaxed structure and formation energy", "method": {"name": "r²SCAN", "program": "our DFT code", "known_error": "On alloys and other crystals with few anions or none in our tests, it missed measured formation enthalpies by 0.05 eV per atom and volumes by 1.5% on average. Its competing phases and elements may have used any of our builds. Put on one zero, their energies agreed within 0.13 meV per atom in nine of ten, but about one magnetic run in fifty ended in another state."}, "notes": ["A learned potential took the relaxation's first steps, and DFT finished it. No distortion of lower symmetry was looked for, except any that an order of spins or orbitals brings, so the crystal may be unstable against one.", "The values with spin–orbit coupling rest on a further run, with no atom moved. All the others leave it out. In our tests on six compounds, our DFT code and VASP differed by 0.01 eV per atom on average in the coupling's effect on the formation energy.", "The hull is built from a list of measured and predicted phases of these elements, in the same method. Most of those were relaxed by a learned potential and then loosely by DFT, which in a few left the potential's cell as it was.", "In our tests the cohesive energies of 22 transition metals missed by 0.4 eV per atom on average, and a compound carries its elements' errors in proportion.", "The states at the Fermi level are averaged over about 0.1 eV.", "The formation energy is relative to hcp Mg, fcc Rh, fcc Ir and α-rhombohedral B.", "Our list of phases has no other structure of this formula, so none was compared."], "structure": {"cell": {"a": 4.082, "c": 4.078}, "sites": [["Mg", "1a", 0, 0, 0], ["Rh", "1c", 0.5, 0.5, 0], ["Ir", "2e", 0, 0.5, 0.5], ["B", "1d", 0.5, 0.5, 0.5]], "relaxed_in": "r²SCAN", "before_relaxation": {"source": "a calculated one from the Alexandria database", "space_group": "P4/mmm", "cell": {"a": 4.117, "c": 4.118}, "sites": [["Mg", "1a", 0, 0, 0], ["Rh", "1c", 0.5, 0.5, 0], ["Ir", "2e", 0, 0.5, 0.5], ["B", "1d", 0.5, 0.5, 0.5]]}}, "values": {"formation_energy_eV_per_atom": -0.347, "energy_above_hull_meV_per_atom": 85, "cohesive_energy_eV_per_atom": 5.87, "band_gap_eV": 0.0, "states_at_fermi_level_per_eV_per_atom": 0.4, "unenhanced_sommerfeld_coefficient_mJ_per_K2_per_mol_of_atoms": 0.94, "density_g_per_cm3": 12.76, "volume_Å3_per_atom": 13.59, "magnetic_order": "none", "formation_energy_with_spin_orbit_eV_per_atom": -0.333, "band_gap_with_spin_orbit_eV": 0.0, "states_at_fermi_level_with_spin_orbit_per_eV_per_atom": 0.4, "dimensions_of_bonding": 3, "is_polar": false, "nearest_neighbours_Å": {"Ir–B": 2.04, "Rh–B": 2.04, "Mg–Ir": 2.89}, "neighbours": {"Mg": "8 Ir at 2.89 Å and 4 Rh at 2.89 Å [cuboctahedron]", "Rh": "2 B at 2.04 Å (180° apart), 8 Ir at 2.89 Å and 4 Mg at 2.89 Å", "Ir": "2 B at 2.04 Å (180° apart), 4 Mg at 2.89 Å, 4 Rh at 2.89 Å and 4 Ir at 2.89 Å", "B": "2 Rh at 2.04 Å and 4 Ir at 2.04 Å [BRh₂Ir₄ octahedron]"}, "lowest_mixture_of_other_formulas": [{"formula": "Mg2Rh5B3", "space_group": "P4/mbm", "share_of_atoms": 0.378, "formation_energy_eV_per_atom": -0.557, "structure_is_by_analogy": true}, {"formula": "Mg6Ir11B6", "space_group": "Pmmm", "share_of_atoms": 0.315, "formation_energy_eV_per_atom": -0.522, "structure_is_by_analogy": true}, {"formula": "MgIr7", "space_group": "Fm-3m", "share_of_atoms": 0.285, "formation_energy_eV_per_atom": -0.155, "structure_is_from": "Alexandria"}, {"formula": "Mg3Rh5B2", "space_group": "P4/mbm", "share_of_atoms": 0.022, "formation_energy_eV_per_atom": -0.598, "structure_is_from": "the Materials Project"}], "energy_above_that_mixture_meV_per_atom": 85}, "notes_on_the_results": {"notes": ["No lower state came from starting with parallel or opposed spins."]}, "run_times": {"relaxation_and_ground_state": ["The learned potential PET-MAD, first guess at the structure, which DFT may not use (5 atoms): 16 s on 4 vCPUs (AMD EPYC).", "Our DFT code, r²SCAN single point, 10 runs: from 5 s (5 atoms, 128 k-points, spin-polarised) to 20 s (10 atoms, 216 k-points, spin-polarised, light settings) on 4 vCPUs (AMD EPYC), summing to 1.8 min.", "Our DFT code, r²SCAN relaxation (5 atoms, 588 k-points, 5 steps): 12 s on 4 vCPUs (AMD EPYC).", "Our DFT code, r²SCAN single point with band energies (5 atoms, 640 k-points, bands at 283 k-points): 11 s on 4 vCPUs (AMD EPYC).", "Our DFT code, r²SCAN single point with density of states (5 atoms, 250 k-points, 2,000-point k-mesh for the density of states): 10 s on 4 vCPUs (AMD EPYC).", "Our DFT code, r²SCAN+SOC single point with density of states (5 atoms, 250 k-points, 2,000-point k-mesh for the density of states): 12 s on 16 vCPUs (AMD EPYC).", "Together these used 14 vCPU-minutes."]}}